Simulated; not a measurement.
{"property": "adsorption energy", "adsorbate": "H", "adsorbate_name": "hydrogen atom", "adsorbate_formula": "H", "surface": "bare Cu(111)", "series": ["Adsorption of single atoms on bare Cu(111), changing the element", "Adsorption of H on the close-packed faces of bare metals, changing the metal", "Adsorption of H on bare Cu, changing the face", "Adsorption of H on the metals, nitrides and oxides that meet in selective deposition, changing the surface"], "definition": "The energy of the slab with one adsorbate, less those of the relaxed clean slab and the free adsorbate, so that a negative one means binding. It has no zero-point, thermal or spin–orbit term.", "method": "Plane-wave PAW DFT, with a dipole correction and Gaussian smearing of 0.2 eV, extrapolated to none. r²SCAN+rVV10 relaxed the slabs at a cutoff of 570 eV with a shifted 2×2 mesh, and their energies are single points with a shifted 4×4 mesh. rev-vdW-DF2, vdW-DF2 and RPBE each relaxed the lowest structure and its references again, with no search of its own (so a looser form may be lower in it) and with the slab scaled to its own lattice, at 510 eV (570 for vdW-DF2). The free adsorbate is in a box, at Γ with 0.01 eV of smearing. The DFT code's cutoffs are the middle of a smooth edge, and its single points have its search for lower electronic states. The slab's runs have no spin, and that with the adsorbate was tested for a magnetic state.", "slab": "The slab was cut from the bulk crystal, with 4 atomic layers. The lowest 2 are held at the bulk's places. Its cell has 64 Cu, and one adsorbate on one side, which is 1.14 per nm².", "search": "The learned potential PET-MAD with D3 and another learned potential proposed poses from 128 starts and 16 further moves. DFT took a few steps in 4 trials, and went on to relax 3. The search didn't look for reactions with the surface or for sites beneath it, which may lie lower. Starts were put in contact, so a barrier may lie between the gas and a structure here.", "known_errors": "Against 21 measured energies of atoms, CH₃, CO and NO on late transition metals, most at a higher coverage than ours, r²SCAN+rVV10 failed our check. It missed them by 0.55 eV on average (23% of their mean), always binding too strongly, and changes between like cases by 0.14 eV (38%). The other methods' errors in the energies were 20% in rev-vdW-DF2, 8% in vdW-DF2 and 8% in RPBE. For CO and NO alone r²SCAN+rVV10's error was 51%, and it put CO on another site on 4 of 5 metals where it is measured on top. Against the RPA on its own structures, on Cu, Ru, Mo and TiN, r²SCAN+rVV10 bound molecules more strongly by 0.42 eV on average (44%, in 38 cases), and atoms and radicals by 0.45 eV (12%, in 17). rev-vdW-DF2 did so by 21% and 13%. In 70 random cases, two searches that were at least as thorough as this one differed by over 0.05 eV in five (by up to 1.2 eV, or about 50%), and in a sixth only one of them found a minimum with the molecule whole. So a lower structure is missed in a few per cent or more. In 25 cases, 1.3 to 2 times the area moved the energy by 0.02 eV on average (1%), and 0.19 at most. On ten metallic faces two more held layers moved CO's and O's energies by 0.06 eV on average (2%), and by 0.13 at most.", "adsorption_energy_eV": {"r²SCAN+rVV10": -2.69, "rev-vdW-DF2": -2.63, "vdW-DF2": -2.37, "RPBE": -2.37}, "agreement": "The 4 functionals agree on the sign. They span 0.32 eV, or 12% of r²SCAN+rVV10's value.", "the_same_from_half_of_H2_eV": {"r²SCAN+rVV10": -0.36, "rev-vdW-DF2": -0.2, "vdW-DF2": 0.08, "RPBE": -0.09}, "in_r²SCAN+rVV10": {"geometry": {"about": "A bond here is a distance within 0.4 Å of the sum of two covalent radii, or 0.3 Å with H.", "binding": "It is bonded to 3 Cu of the surface, in a hollow with no atom of the next layer beneath it.", "bonds_to_the_surface": {"adsorbate H to surface Cu": {"ang": [1.72, 1.72, 1.73], "bond_index_ICOBI": [0.17, 0.17, 0.17]}}, "height_of_its_lowest_H_over_the_outermost_Cu_ang": 0.97, "largest_move_in_the_slab_but_for_H_ang": {"Cu": 0.05}, "shortest_distance_to_its_periodic_images_ang": 10.07}, "parts_of_the_energy_eV": {"straining_the_slab": 0.02, "joining_the_two_in_those_shapes": -2.71}, "rVV10's_term_within_the_whole_eV": -0.03, "bader_charges_e": {"net_on_the_adsorbate's_atoms": -0.3, "at_its_closest_bonds_before_and_after": {"surface Cu": [-0.03, 0.08]}}, "work_function_clean_and_covered_eV": [4.93, 4.91], "d_band_centre_of_the_clean_site_from_the_fermi_level_eV": {"Cu": -2.6}, "moments_muB": {"free_adsorbate": 1.0, "clean_slab": 0.0, "slab_with_the_adsorbate": 0.0, "of_which_on_the_adsorbate_by_hirshfeld": 0.0}, "vibrations": {"about": "Harmonic and unscaled. The slab is fixed. Modes against the surface are rough, and those under 100 cm⁻¹ aren't listed.", "adsorbed_per_cm": [1077, 853, 833], "change_of_zero_point_energy_on_adsorption_eV": 0.17}, "other_relaxed_structures": [{"binding": "It is bonded to 3 Cu of the surface, in a hollow with an atom of the next layer beneath it.", "closest_bonds": ["adsorbate H to surface Cu, 1.73 Å", "adsorbate H to surface Cu, 1.73 Å"], "energy_from_the_same_zero_eV": -2.69}], "structure": {"about": "In Å, from the slab's nearest atom, with z along the outward normal.", "cell_ang": [[10.07, 0.0, 0.0], [-5.035, 8.721, 0.0], [0.0, 0.0, 23.0]], "adsorbate": ["H 0.01 1.45 0.93"], "nearest_atoms_of_the_slab": ["Cu 0.00 0.00 0.00", "Cu 1.26 2.18 0.00", "Cu -1.26 2.18 0.01", "Cu 2.53 -0.01 -0.05", "Cu -2.53 -0.01 -0.06", "Cu 0.00 4.38 -0.06", "Cu -1.25 0.72 -2.08", "Cu 0.01 2.90 -2.08", "Cu 1.27 0.72 -2.09", "Cu 1.26 -2.18 -0.05"]}}, "as_the_other_functionals_relaxed_it": {"rev-vdW-DF2": {"lattice_longer_by_percent": 1.3, "bond_from_its_H_to_Cu_ang": 1.74}, "vdW-DF2": {"lattice_longer_by_percent": 5.4, "bond_from_its_H_to_Cu_ang": 1.76}, "RPBE": {"lattice_longer_by_percent": 3.2, "bond_from_its_H_to_Cu_ang": 1.75}}, "orbital_levels_from_the_vacuum_eV": {"about": "An empty level within 1.2 eV of the vacuum is left out.", "r²SCAN+rVV10": {"free_adsorbate": {"highest_filled": -7.98}}}, "runs_below": "They are those on the slab with its adsorbate, and any that ran out of memory. The references' had like inputs, and are left out with their warnings. The first steps were stopped after six on purpose, which the DFT code can call a failure.", "run_times": ["relaxations with a learned potential, and not DFT, 2 runs (65 atoms): 1 to 4 s each on one shared H100.", "anneals by molecular dynamics, and relaxations with a learned potential, and not DFT (65 atoms): 23 s on one shared H100.", "search for poses with the learned potential PET-MAD-S 1.6.0 and D3 (65 atoms): 236 s on 16 vCPUs (AMD EPYC).", "r²SCAN+rVV10 first steps from several poses in the DFT code (65 atoms): 286 s on 8 vCPUs (AMD EPYC).", "r²SCAN+rVV10 relaxation (65 atoms): 78 s on 8 vCPUs (AMD EPYC).", "r²SCAN+rVV10 forces at displaced structures, for vibrations, in the DFT code (65 atoms): 204 s on 8 vCPUs (AMD EPYC).", "r²SCAN+rVV10 single point (65 atoms): 522 s on 16 vCPUs (AMD EPYC).", "r²SCAN+rVV10 single point (65 atoms): 308 s on 8 vCPUs (AMD EPYC).", "rev-vdW-DF2 relaxation (65 atoms): 50 s on 8 vCPUs (AMD EPYC).", "rev-vdW-DF2 single point (65 atoms): 58 s on 8 vCPUs (AMD EPYC).", "vdW-DF2 relaxation (65 atoms): 88 s on 8 vCPUs (AMD EPYC).", "vdW-DF2 single point (65 atoms): 43 s on 16 vCPUs (AMD EPYC).", "RPBE relaxation (65 atoms): 34 s on 8 vCPUs (AMD EPYC).", "RPBE single point (65 atoms): 32 s on 16 vCPUs (AMD EPYC)."]}